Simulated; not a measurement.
{"formula": "Sc2SbS", "space_group": "Pnma", "property": "electric field gradients and quadrupole couplings", "method": {"name": "r²SCAN", "program": "dft", "known_error": "In our tests on 74 crystals, 83 quadrupole couplings of various elements lay typically 10% from the measured ones, and within 25% four times in five, though small ones can be far off."}, "notes": ["The gradients are for atoms at rest. Vzz is the tensor's principal value of largest size. A coupling is the size of eQVzz/h, for the isotope's tabulated quadrupole moment Q (Stone, IAEA, INDC(NDS)-0833, 2021). A site's number counts its element's sites in the structure's order.", "Spin–orbit coupling is left out, which can move the gradients at and beside Sb. In our tests it moved some heavy elements' by next to nothing, and Bi's in Bi₂Se₃ by over half."], "caution": "Some of these results are doubtful; see the notes after them.", "values": {"sites": {"Sc1": {"Vzz_1e21_V_per_m2": 2.76, "asymmetry": 0.79, "isotope": "45Sc", "quadrupole_coupling_size_MHz": 14.7, "highest_NQR_line_MHz": 2.94}, "Sc2": {"Vzz_1e21_V_per_m2": -1.14, "asymmetry": 0.29, "isotope": "45Sc", "quadrupole_coupling_size_MHz": 6.06, "highest_NQR_line_MHz": 1.29}, "Sb": {"Vzz_1e21_V_per_m2": 1.36, "asymmetry": 0.73, "Vzz_axis": "along b", "isotope": "121Sb", "quadrupole_coupling_size_MHz": 17.8, "highest_NQR_line_MHz": 4.92}, "S": {"Vzz_1e21_V_per_m2": 1.06, "asymmetry": 0.88, "isotope": "33S", "quadrupole_coupling_size_MHz": 1.77, "highest_NQR_line_MHz": 0.994}}}, "structure": {"cell": {"a": 6.696, "b": 3.995, "c": 13.206}, "sites": [["Sc", "4c", 0.1611, 0.25, 0.2432], ["Sc", "4c", 0.2381, 0.25, 0.5052], ["Sb", "4c", 0.0932, 0.25, 0.8586], ["S", "4c", 0.4185, 0.25, 0.1033]], "relaxed_in": "r²SCAN", "starting_structure": "a calculated one from the Open Quantum Materials Database"}, "ground_state": {"method": "r²SCAN", "program": "dft", "energy_above_hull_meV_per_atom": 0, "magnetic_order": "none"}, "notes_on_the_results": {"notes": ["By Löwdin's projections, Sb's p orbital along the axis of Vzz holds 1.35 electrons, and the two across it 1.40 each on average. These counts move charge from anions to cations, so they compare only between sites with like neighbours, and to about 0.03 electron. In our tests an imbalance of under 0.2 electron followed the gradient poorly.", "At Sc1, Sc2 and S, a coarser mesh of k-points may change the gradient by up to a quarter, or by 0.04 × 10²¹ V/m² where it is small.", "Where the asymmetry is near 1, Vzz's sign and axis say little."]}, "run_times": {"this_property": ["r²SCAN single point with electric field gradients, 2 runs (16 atoms): 16 s (576 k-points) and 17 s (252 k-points) on 16 vCPUs.", "r²SCAN single point (16 atoms, 252 k-points): 17 s on 16 vCPUs (AMD EPYC).", "Together these used 13 vCPU-minutes."]}}